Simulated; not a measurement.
{"formula": "Bi4VTe7", "space_group": "P-3m1", "property": "effective masses", "method": {"name": "r²SCAN+rVV10 without spin–orbit coupling or phonons, as the bare bands' conductivity masses, averaged over each edge's carriers at 300 K", "program": "The DFT code and BoltzTraP2 26.3.1", "known_error": "We have no test on magnets, whose masses depend strongly on the functional."}, "notes": ["A carrier's mass is the harmonic mean over directions.", "The distance to the next band is the least at one k-point, among the states within 0.1 eV of the edge.", "A density-of-states mass is that of one band with both spins which would hold as many carriers.", "The moments are held in their order, which a real crystal may have lost at 300 K. Another order, even of nearly the same energy, can halve or double a heavy mass.", "Coordinates of k are in the reciprocal axes of the conventional cell.", "The remaining notes are on the crystal's structure and ground state.", "Without spin–orbit coupling, the gap in r²SCAN+rVV10 of a compound of Pb, Bi or Po can be far wider than the real one, as it is in PbTe and Bi₂Te₃.", "With spin–orbit coupling a gap in r²SCAN+rVV10 is usually too narrow, so it needn't be nearer the real one than the gap without.", "r²SCAN+rVV10 can choose the wrong magnetic order, or give one to a crystal that really has none."], "caution": "Some of these results are doubtful; see the notes after them.", "values": {"electron_mass_mₑ": 0.31, "electron_masses_by_direction_mₑ": {"in the ab plane": 0.22, "along c": 1.4}, "electron_density_of_states_mass_mₑ": 0.44, "effective_density_of_conduction_states_at_300_K_per_cm3": 7.3e+18, "conduction_bottom_at": "Γ", "distance_to_the_next_conduction_band_of_its_spin_eV": 0.11, "distance_to_the_conduction_bottom_of_the_other_spin_eV": 0.01, "hole_mass_mₑ": 1.8, "hole_masses_by_direction_mₑ": {"in the ab plane": 1.2, "along c": 42}, "hole_density_of_states_mass_mₑ": 3.2, "effective_density_of_valence_states_at_300_K_per_cm3": 1.4e+20, "valence_top_at": "near k = (0.17, 0, 0.5)", "distance_to_the_next_valence_band_of_its_spin_eV": 0.08, "distance_to_the_valence_top_of_the_other_spin_eV": 0.35}, "structure": {"cell": {"a": 4.337, "c": 24.311}, "sites": [["Bi", "2d", "1/3", "2/3", 0.1478], ["Bi", "2d", "1/3", "2/3", 0.4151], ["V", "1a", 0, 0, 0], ["Te", "1b", 0, 0, 0.5], ["Te", "2c", 0, 0, 0.2185], ["Te", "2d", "1/3", "2/3", 0.6564], ["Te", "2d", "1/3", "2/3", 0.9401]], "relaxed_in": "r²SCAN+rVV10", "starting_structure": "a calculated one from the Open Quantum Materials Database"}, "ground_state": {"method": "r²SCAN+rVV10", "program": "dft", "energy_above_hull_meV_per_atom": 23, "magnetic_order": "ferromagnetic", "kind_of_order_is_decided_in_this_method": false}, "notes_on_the_results": {"notes": ["Spin–orbit coupling, which is left out, takes much of r²SCAN+rVV10's gap, so the real masses may be far from these, and even several times lighter.", "HSE06 puts the valence top at Γ, so the holes' masses may differ from these.", "The gap of these bands, 0.51 eV, is well under HSE06's, 1.00, but HSE06 can overstate the gaps of such compounds, so either may be the nearer.", "The real crystal may be a metal, without these band edges.", "The remaining notes are on the crystal's structure and ground state.", "The magnetic order is undecided, since the lowest states are too close to rank with confidence."]}, "run_times": {"this_property": ["r²SCAN+rVV10 single point with band energies, 7 runs (12 atoms, 162 k-points, spin-polarised): from 16 s (bands at 1 k-point) to 53 s (bands at 320 k-points) on 16 vCPUs (AMD EPYC), summing to 4.4 min.", "BoltzTraP2, band interpolation and Boltzmann transport (12 atoms, 17 bands, 670 irreducible k-points): 48 s on 4 vCPUs (AMD EPYC).", "Together these used 74 vCPU-minutes."]}}